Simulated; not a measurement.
{"series": "added O (3/2 for each (1×1) cell), on bare fcc (100) faces of the class: metal", "what_changes": "the material, and with it the slab's cell and thickness", "about": "These values are gathered from the members' own records, and the series may have further members that aren't given here. A pair of members is compared in the methods that have both. The methods disagree on it if two put it in opposite orders, each by more than any stated margin, and it's otherwise too close to tell if one is within that margin. Signs are counted likewise. A percentage is null where the mean size is within the margin. Agreement between methods doesn't show that they're right.", "quantities": [{"quantity": "the mean energy of 1/2 O₂(g) → O(surface), in eV", "methods_and_checks": [{"for": ["bare Ag(100), at 18.1 per nm²", "bare Al(100), at 18.9 per nm²", "bare Au(100), at 17.8 per nm²", "bare Cu(100), at 23.7 per nm²", "bare Ir(100), at 20.4 per nm²", "bare Pd(100), at 19.8 per nm²", "bare Rh(100), at 20.9 per nm²"], "about": "r²SCAN+rVV10, on the lowest structures that a search on learned potentials and DFT's relaxations found. A mean or a change counts from the starting surface. RPBE and rev-vdW-DF2 are single points on the r²SCAN+rVV10 structures and lattice, and of those only rev-vdW-DF2 has dispersion. The cell keeps the untreated lattice, so a modified layer can be strained. Energies have no zero-point, thermal or spin–orbit terms, and none is a barrier. Against measurements, r²SCAN+rVV10 overbound atoms on metals by a mean 12% of their bonds (28% for halogens), where RPBE erred by 5%, and its shifts of levels were off by 38%. Both missed our marks."}, {"for": ["bare Ni(100), at 25.0 per nm²"], "about": "r²SCAN+rVV10, on the lowest structures that a search on learned potentials and DFT's relaxations found. A mean or a change counts from the starting surface. The cell keeps the untreated lattice, so a modified layer can be strained. Energies have no zero-point, thermal or spin–orbit terms, and none is a barrier. Against measurements, r²SCAN+rVV10 overbound atoms on metals by a mean 12% of their bonds (28% for halogens), where RPBE erred by 5%, and its shifts of levels were off by 38%. Both missed our marks."}], "members": [{"member": "bare Ag(100), at 18.1 per nm²", "note": "Back bonds broken in the cell: 68. Added atoms that lie beneath a neighbour: 18. Atoms other than H, N, O, S and halogens that lie over 1.2 Å from the starting places that they best match: 24 Ag (up to 2.5 Å; 12 lifted by over 1.5 Å, and at most 1.9). With so many moved, another matching of the atoms could give far fewer broken and new bonds. New bonds among the surface's own atoms: 18 Ag–Ag. Its own record lists a doubt.", "r²SCAN+rVV10": -0.56, "RPBE": -0.03, "rev-vdW-DF2": -0.43}, {"member": "bare Al(100), at 18.9 per nm²", "note": "Back bonds broken in the cell: 65. Added atoms that lie beneath a neighbour: 9. Atoms other than H, N, O, S and halogens that lie over 1.2 Å from the starting places that they best match: 24 Al (up to 2.3 Å). With so many moved, another matching of the atoms could give far fewer broken and new bonds. New bonds among the surface's own atoms: 14 Al–Al.", "r²SCAN+rVV10": -5.16, "RPBE": -4.34, "rev-vdW-DF2": -4.97}, {"member": "bare Au(100), at 17.8 per nm²", "note": "Back bonds broken in the cell: 84. Added atoms that lie beneath a neighbour: 8. Atoms other than H, N, O, S and halogens that lie over 1.2 Å from the starting places that they best match: 20 Au (up to 2.9 Å; 12 lifted by over 1.5 Å, and at most 2.6). With so many moved, another matching of the atoms could give far fewer broken and new bonds. The added atoms have parted a group of 8 of its own atoms from the rest, so which atom came from where is unsure.", "r²SCAN+rVV10": -0.33, "RPBE": 0.11, "rev-vdW-DF2": -0.29}, {"member": "bare Cu(100), at 23.7 per nm²", "note": "Back bonds broken in the cell: 104. Added atoms that lie beneath a neighbour: 16. Atoms other than H, N, O, S and halogens that lie over 1.2 Å from the starting places that they best match: 24 Cu (up to 2.7 Å; 16 lifted by over 1.5 Å, and at most 2.6). With so many moved, another matching of the atoms could give far fewer broken and new bonds. New bonds among the surface's own atoms: 14 Cu–Cu. Its own record lists a doubt.", "r²SCAN+rVV10": -1.52, "RPBE": -0.91, "rev-vdW-DF2": -1.39}, {"member": "bare Ir(100), at 20.4 per nm²", "note": "Back bonds broken in the cell: 40. Added atoms that lie beneath a neighbour: 12. Atoms other than H, N, O, S and halogens that lie over 1.2 Å from the starting places that they best match: 8 Ir (up to 2.7 Å; 4 lifted by over 1.5 Å, and at most 2.3). With so many moved, another matching of the atoms could give far fewer broken and new bonds. Its own record lists a doubt.", "r²SCAN+rVV10": -1.42, "RPBE": -0.86, "rev-vdW-DF2": -1.34}, {"member": "bare Ni(100), at 25.0 per nm²", "note": "Back bonds broken in the cell: 72. Added atoms that lie beneath a neighbour: 14. Atoms other than H, N, O, S and halogens that lie over 1.2 Å from the starting places that they best match: 16 Ni (up to 3.5 Å; 10 lifted by over 1.5 Å, and at most 3.5). With so many moved, another matching of the atoms could give far fewer broken and new bonds. The added atoms have parted a group of 16 of its own atoms from the rest, so which atom came from where is unsure. Its own record lists a doubt.", "r²SCAN+rVV10": -2.08, "RPBE": -1.31, "rev-vdW-DF2": -1.7}, {"member": "bare Pd(100), at 19.8 per nm²", "note": "Back bonds broken in the cell: 56. Added atoms that lie beneath a neighbour: 12. Atoms other than H, N, O, S and halogens that lie over 1.2 Å from the starting places that they best match: 8 Pd (up to 1.8 Å). With so many moved, another matching of the atoms could give far fewer broken and new bonds. New bonds among the surface's own atoms: 12 Pd–Pd. Its own record lists a doubt.", "r²SCAN+rVV10": -1.09, "RPBE": -0.47, "rev-vdW-DF2": -0.98}, {"member": "bare Rh(100), at 20.9 per nm²", "note": "Back bonds broken in the cell: 56. Added atoms that lie beneath a neighbour: 12. Atoms other than H, N, O, S and halogens that lie over 1.2 Å from the starting places that they best match: 12 Rh (up to 1.8 Å). With so many moved, another matching of the atoms could give far fewer broken and new bonds. New bonds among the surface's own atoms: 12 Rh–Rh. Its own record lists a doubt.", "r²SCAN+rVV10": -1.59, "RPBE": -0.89, "rev-vdW-DF2": -1.43}], "agreement": {"margin": 0.03, "all methods": {"on_each_member's_sign": {"agree": 6, "disagree": 1, "too_close_to_tell": 1}, "on_each_pair's_order": {"agree": 26, "disagree": 0, "too_close_to_tell": 2}}, "RPBE against r²SCAN+rVV10": {"on_each_member's_sign": {"agree": 6, "disagree": 1, "too_close_to_tell": 1}, "on_each_pair's_order": {"agree": 26, "disagree": 0, "too_close_to_tell": 2}, "mean_difference": 0.631, "mean_absolute_difference_as_percent_of_the_mean_size": 36.7, "mean_absolute_difference_in_changes_between_members_as_percent_of_their_mean_size": 10.0}, "rev-vdW-DF2 against r²SCAN+rVV10": {"on_each_member's_sign": {"agree": 8, "disagree": 0}, "on_each_pair's_order": {"agree": 28, "disagree": 0}, "mean_difference": 0.153, "mean_absolute_difference_as_percent_of_the_mean_size": 8.9, "mean_absolute_difference_in_changes_between_members_as_percent_of_their_mean_size": 7.2}}}, {"quantity": "the change of the work function, in eV", "methods_and_checks": [{"for": ["bare Ag(100), at 18.1 per nm²", "bare Al(100), at 18.9 per nm²", "bare Au(100), at 17.8 per nm²", "bare Cu(100), at 23.7 per nm²", "bare Ir(100), at 20.4 per nm²", "bare Pd(100), at 19.8 per nm²", "bare Rh(100), at 20.9 per nm²"], "about": "r²SCAN+rVV10, on the lowest structures that a search on learned potentials and DFT's relaxations found. A mean or a change counts from the starting surface. RPBE and rev-vdW-DF2 are single points on the r²SCAN+rVV10 structures and lattice, and of those only rev-vdW-DF2 has dispersion. The cell keeps the untreated lattice, so a modified layer can be strained. Energies have no zero-point, thermal or spin–orbit terms, and none is a barrier. Against measurements, r²SCAN+rVV10 overbound atoms on metals by a mean 12% of their bonds (28% for halogens), where RPBE erred by 5%, and its shifts of levels were off by 38%. Both missed our marks. A rebuilt layer's shift of levels depends on the structure that its search ended in, which all the methods share. In 76 such layers a second search moved it by a mean 22% (0.24 eV) in r²SCAN+rVV10, and by up to 2 eV, with a change of sign. It moved 78 plain overlayers' shifts by a mean 4%, and seven of those by 0.05 to 0.5 eV."}, {"for": ["bare Ni(100), at 25.0 per nm²"], "about": "r²SCAN+rVV10, on the lowest structures that a search on learned potentials and DFT's relaxations found. A mean or a change counts from the starting surface. The cell keeps the untreated lattice, so a modified layer can be strained. Energies have no zero-point, thermal or spin–orbit terms, and none is a barrier. Against measurements, r²SCAN+rVV10 overbound atoms on metals by a mean 12% of their bonds (28% for halogens), where RPBE erred by 5%, and its shifts of levels were off by 38%. Both missed our marks. A rebuilt layer's shift of levels depends on the structure that its search ended in, which all the methods share. In 76 such layers a second search moved it by a mean 22% (0.24 eV) in r²SCAN+rVV10, and by up to 2 eV, with a change of sign. It moved 78 plain overlayers' shifts by a mean 4%, and seven of those by 0.05 to 0.5 eV."}], "members": [{"member": "bare Ag(100), at 18.1 per nm²", "note": "Its own record lists a doubt.", "r²SCAN+rVV10": 1.35, "RPBE": 1.2, "rev-vdW-DF2": 1.17}, {"member": "bare Al(100), at 18.9 per nm²", "r²SCAN+rVV10": -0.88, "RPBE": -0.85, "rev-vdW-DF2": -0.69}, {"member": "bare Au(100), at 17.8 per nm²", "r²SCAN+rVV10": 0.27, "RPBE": 0.24, "rev-vdW-DF2": 0.22}, {"member": "bare Cu(100), at 23.7 per nm²", "note": "Its own record lists a doubt.", "r²SCAN+rVV10": 1.13, "RPBE": 1.04, "rev-vdW-DF2": 1.09}, {"member": "bare Ir(100), at 20.4 per nm²", "note": "Its own record lists a doubt.", "r²SCAN+rVV10": 1.2, "RPBE": 1.09, "rev-vdW-DF2": 1.08}, {"member": "bare Ni(100), at 25.0 per nm²", "note": "Its own record lists a doubt.", "r²SCAN+rVV10": 0.66, "RPBE": 0.58, "rev-vdW-DF2": 0.64}, {"member": "bare Pd(100), at 19.8 per nm²", "note": "Its own record lists a doubt.", "r²SCAN+rVV10": 1.8, "RPBE": 1.58, "rev-vdW-DF2": 1.52}, {"member": "bare Rh(100), at 20.9 per nm²", "note": "Its own record lists a doubt.", "r²SCAN+rVV10": 1.62, "RPBE": 1.42, "rev-vdW-DF2": 1.38}], "agreement": {"margin": 0.03, "RPBE against r²SCAN+rVV10": {"on_each_member's_sign": {"agree": 8, "disagree": 0}, "on_each_pair's_order": {"agree": 28, "disagree": 0}, "mean_difference": -0.106, "mean_absolute_difference_as_percent_of_the_mean_size": 10.2, "mean_absolute_difference_in_changes_between_members_as_percent_of_their_mean_size": 10.2}, "rev-vdW-DF2 against r²SCAN+rVV10": {"on_each_member's_sign": {"agree": 8, "disagree": 0}, "on_each_pair's_order": {"agree": 27, "disagree": 0, "too_close_to_tell": 1}, "mean_difference": -0.0925, "mean_absolute_difference_as_percent_of_the_mean_size": 12.6, "mean_absolute_difference_in_changes_between_members_as_percent_of_their_mean_size": 17.6}}}]}